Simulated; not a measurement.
{"formula": "YTaO4", "space_group": "C2/c", "property": "point defect", "of": {"defect": "interstitial Ta"}, "method": {"name": "r²SCAN supercell at one k-point, searched from several starting structures in PBEsol, relaxed in VASP, given its energies by single points in our DFT code, corrected for its size, and set against HSE06's band edges", "program": "VASP 6.6.1 for the supercells' structures, with our DFT code for their energies, our DFT code for the band edges and the permittivity, and pydefect 0.10.1 for the correction", "known_error": "This sort of defect wasn't checked systematically, but donors' levels deeper than 0.1 eV were 0.4 eV from measured ones on average, and anion vacancies' 0.6 eV; formation energies were 0.5 eV off for Schottky and Frenkel pairs, nearly all in halides, and a like calculation of neutral oxygen vacancies was 0.8 eV off. All those tests but the oxygen vacancies' had VASP's energies for the supercells, and not our DFT code's. The cells weren't relaxed again in our DFT code, which would usually change the energies only slightly. A capture's relaxation and emission peak are more sensitive to that."}, "notes": ["Charges from +5 to −1 were calculated, in a supercell of 60 atoms whose images lie 9.8 Å apart. There, at one mean-value k-point, away from Γ, VASP relaxed 20 defect structures with PBEsol, and then, with r²SCAN, the best at each charge that the defect held. A relaxation stops, often at its first step in the second functional, once it is predicted to gain under 4 meV more in the first or 8 meV in the second, and that gain is counted. One that runs out of steps may have up to 50 meV left. The size correction (after Kumagai and Oba) uses a static permittivity of 13 to 29 by axis.", "The remaining notes are on the crystal's structure and ground state.", "In a wide-gap oxide of Ti, V, Nb, Ta, Mo or W, the gap in r²SCAN is typically 0 to 15% below the measured edge of absorption, by our tests."], "caution": "Some of these results are doubtful; see the notes after them.", "values": {"host_band_gap_eV": 5.71, "stable_charges": [5, 3, 1, 0, -1], "further_charges_may_be_stable": true, "transition_levels": [{"charges": "+5/+3", "above_valence_band_eV": 3.12, "below_conduction_band_eV": 2.59}, {"charges": "+3/+1", "above_valence_band_eV": 3.67, "below_conduction_band_eV": 2.04}, {"charges": "+1/0", "above_valence_band_eV": 4.43, "below_conduction_band_eV": 1.28}, {"charges": "0/-1", "above_valence_band_eV": 4.74, "below_conduction_band_eV": 0.97}], "formation_energy_with_fermi_level_at_valence_band_top_eV": {"+5": -13.05, "+4": -9.84, "+3": -6.81, "+2": -3.13, "+1": 0.54, "0": 4.97, "-1": 9.71}, "formation_energy_with_fermi_level_in_mid_gap_eV": 1.24, "growth_for_these_energies": {"favours_the_defect": "most", "chemical_potentials_from_elements_at_0_K_eV": {"Ta": 0.0}, "in_equilibrium_with": ["elemental Ta"]}, "opposite_growth": {"chemical_potentials_from_elements_at_0_K_eV": {"Ta": -8.85}, "in_equilibrium_with": ["O₂ gas at 1000 K and 1 bar", "solid Y₃TaO₇ from the Materials Project"], "adds_to_formation_energy_eV": 8.85}, "unpaired_electrons": {"+5": 0, "+3": 0, "+1": 0, "0": 1, "-1": 0}, "capture_of_a_carrier": {"charge_before": 3, "captures": "hole", "zero_phonon_line_eV": 3.03, "relaxation_energy_eV": 0.89, "mean_phonon_energy_meV": 55, "huang_rhys_factor": null, "classical_barrier_to_nonradiative_capture_eV": null, "emission_peak_if_radiative_eV": 2.14, "emission_width_at_300_K_eV": 0.59}}, "structure": {"cell": {"a": 6.99, "b": 10.966, "c": 5.06, "beta": 130.65}, "sites": [["Y", "4e", 0, 0.1314, 0.25], ["Ta", "4e", 0, 0.6018, 0.25], ["O", "8f", 0.1575, 0.2903, 0.6607], ["O", "8f", 0.2426, 0.4686, 0.2118]], "relaxed_in": "r²SCAN", "starting_structure": "a calculated one from the Materials Project"}, "ground_state": {"method": "r²SCAN", "program": "our DFT code", "energy_above_hull_meV_per_atom": 0, "magnetic_order": "none"}, "notes_on_the_results": {"notes": ["Aligned by the mean electrostatic potential, HSE06's valence-band top lies 0.72 eV below r²SCAN's, and its conduction-band bottom 0.36 eV above r²SCAN's, whose gap is 4.63 eV with the supercell's settings. These values leave out spin–orbit coupling, which hardly changes the ground state's gap. Unless it is said below, a deep level stays put while those edges move, so its depth changes by that edge's shift.", "The formation energies and levels are from single points in our DFT code with r²SCAN, at the same k-point, on the structures that VASP relaxed: the perfect cell's and the defect's at charges of +5, +4, +3, +2, +1, 0 and −1. The elements' energies are our DFT code's too, as the chemical potentials are. The structures, the spins, the orbitals that decide which states count and the relaxation that follows a capture are VASP's. So are r²SCAN's own gap and band edges above, and the energy by which the perfect crystal traps a carrier, which therefore compares only roughly with the energies here.", "The level (+5/+3) takes more than one electron at once, but there the charge +4 lies 0.09 eV higher, so near that a negative U isn't shown. The level (+3/+1) takes more than one electron at once, but there the charge +2 lies 0.00 eV higher, so near that a negative U isn't shown.", "At a charge of +3, it has 6 O at 1.96 to 2.25 Å. At a charge of +1, it has 6 O at 2.04 to 2.27 Å. At a charge of +5, it has 6 O at 1.86 to 2.05 Å, and one Ta atom has moved 0.9 Å away from it. At a charge of 0, with one unpaired electron and 82% of the atoms' spin on three Ta, it has 6 O at 2.10 to 2.25 Å. At a charge of −1, it has 6 O at 2.10 to 2.29 Å and 1 Ta at 2.55 Å.", "At a charge of +3 the defect can capture a hole from the valence-band top, which frees 3.03 eV. The atoms then move, by 4.1 amu^½ Å in mass-weighted distance, and give 0.89 eV to phonons, so the emission peaks at 2.14 eV. Of that relaxation, 0.22 eV is the correction for the cell's size, mostly for the ions' polarisation beyond it. The motion and its forces are only those within the cell. By the forces that set off that motion, the phonons' mean energy is 55 meV. That makes the band 0.52 eV wide at half its height in the cold, and 0.59 eV at 300 K. The classical barrier to capture and the Huang–Rhys factor are too sensitive to the small forces that were left on the initial structure to be given. Any error in HSE06's gap passes into these energies. This capture is at the level (+4/+3), 3.03 eV above the valence-band top and 2.69 eV below the conduction-band bottom. That isn't among the levels above, since the state at a charge of +4 misses being stable by 0.09 eV where it comes nearest. In that state, with one unpaired electron and 58% of the atoms' spin on one Ta, it has 6 O at 1.98 to 2.10 Å. Stiff modes rule the phonons' mean energy, so a Huang–Rhys factor made from it would be a lower bound. The hole is taken from its band's edge, though by this method it first traps itself in this crystal, by 0.46 eV, which would lower the zero-phonon line by as much. In our tests in GaN, this method's emission peaks were 0.15 to 0.9 eV too low.", "Where Ta has a partly filled d or f shell, its levels are less sure, since r²SCAN misplaces such a shell. At a charge of +5 the correction for the cell's size is 3.6 eV. It takes the charge as a point, and hasn't been tested here at so high a charge, so what rests on that state is less sure than usual.", "O₂ is taken as no richer than at 1000 K and 1 bar, and all else is at 0 K. With the Fermi level less than 2.61 eV above the valence-band top its energy is below zero, so it would form until it had pushed the Fermi level back.", "The size correction reaches 3.6 eV, so the energy at a charge of +5, +4 and +3 is less sure. Each charge's spin was chosen in PBEsol, at a k-point that splits degenerate levels, so a higher one may be the true one. Only its likeliest places were calculated, so a lower one may have been missed. Only the nearest neighbours are listed, so longer bonds may be left out. In such a compound of Ta, HSE06's gap may be too wide as well as too narrow, and the levels' depths err with it. The edges' error also passes into the formation energies of charged states, and of those with a shallow or localised carrier.", "Another form of this crystal is 4 meV per atom lower, so this one may be unstable to a distortion that this supercell can't hold."]}, "run_times": {"this_property": ["Our DFT code, r²SCAN single point, 9 runs: from 6 s (60 atoms, 1 k-point) to 46 s (61 atoms, 1 k-point, spin-polarised) on 4 vCPUs, summing to 3.6 min.", "Our DFT code, HSE06 single point with band energies (12 atoms, 45 k-points, bands at 4 k-points): 39 s on 16 vCPUs (AMD EPYC).", "Our DFT code, r²SCAN single point with band energies (12 atoms, 147 k-points, bands at 4 k-points): 11 s on 4 vCPUs (AMD EPYC).", "Our DFT code, r²SCAN DFPT Γ-point phonons, permittivity and Born charges with their ground state (12 atoms, 75 k-points, further k-points of its own for the field's response): 18 s on 16 vCPUs (AMD EPYC).", "pydefect, finite-size charge corrections, 25 runs: 2 to 3 s each on 4 vCPUs (AMD EPYC), summing to 58 s.", "Its runs, timed or not, include those on the perfect crystal, and any on an element, but not those behind its hull of competing phases."]}}